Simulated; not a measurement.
{"formula": "C12H8ClNO5S", "space_group": "P-1", "property": "spin–orbit splittings at the band edges", "method": {"name": "r²SCAN with spin–orbit coupling", "program": "dft", "known_error": "In our tests on 11 semiconductors with no atom heavier than tellurium, r²SCAN's split-off energies were typically 5% under the measured ones (in Carrier and Wei, arXiv:cond-mat/0403409), while its gaps are usually too narrow, and its spin splittings have had only one test against measurement (Sakano et al., arXiv:1205.3005)."}, "notes": ["The bands, and so the gap, were made self-consistent with spin–orbit coupling, with no atom moved.", "The crystal has an inversion, which with time reversal keeps every level twofold, so no band's spins are split.", "The remaining notes are on the crystal's structure and ground state.", "In a crystal of molecules, the gap in r²SCAN+rVV10 was typically 35 to 45% narrower than by G₀W₀ in our tests."], "structure": {"cell": {"a": 7.387, "b": 8.374, "c": 10.746, "alpha": 68.02, "beta": 82.31, "gamma": 78.28}, "sites": [["C", "2i", -0.0005, 0.4617, 0.3516], ["C", "2i", 0.0388, 0.8062, 0.6741], ["C", "2i", 0.1082, 0.6405, 0.6726], ["C", "2i", 0.1451, 0.1287, 0.3544], ["C", "2i", 0.1834, 0.3931, 0.3789], ["C", "2i", 0.2039, 0.9469, 0.8998], ["C", "2i", 0.2342, 0.7803, 0.9968], ["C", "2i", 0.2567, 0.2245, 0.383], ["C", "2i", 0.3531, 0.0287, 0.8321], ["C", "2i", 0.4379, 0.2271, 0.0428], ["C", "2i", 0.413, 0.6923, 0.0258], ["C", "2i", 0.4683, 0.0583, 0.1378], ["H", "2i", 0.06, 0.4087, 0.6497], ["H", "2i", 0.1262, 0.8811, 0.6949], ["H", "2i", 0.064, 0.015, 0.8775], ["H", "2i", 0.1182, 0.7177, 0.0517], ["H", "2i", 0.2703, 0.4702, 0.3981], ["H", "2i", 0.334, 0.1605, 0.759], ["H", "2i", 0.3985, 0.1689, 0.4076], ["H", "2i", 0.4379, 0.5629, 0.1017], ["O", "2i", 0.0999, 0.8261, 0.3552], ["O", "2i", 0.317, 0.9722, 0.19], ["O", "2i", 0.3761, 0.4444, 0.6685], ["O", "2i", 0.3869, 0.654, 0.7377], ["O", "2i", 0.3958, 0.8497, 0.4294], ["N", "2i", 0.3045, 0.5746, 0.6946], ["S", "2i", 0.2427, 0.9235, 0.3454], ["Cl", "2i", 0.2135, 0.3343, 0.0084]], "relaxed_in": "r²SCAN+rVV10", "starting_structure": "a measured one from the Crystallography Open Database"}, "values": {"r²SCAN_gap_without_the_coupling_eV": 2.39, "r²SCAN_gap_with_the_coupling_eV": 2.39, "valence_top_at": "Γ", "conduction_bottom_at": "Γ", "valence_spin_splitting_meV": 0, "valence_spin_splitting_coefficient_α_eV_Å": 0, "conduction_spin_splitting_meV": 0, "conduction_spin_splitting_coefficient_α_eV_Å": 0}, "ground_state": {"method": "r²SCAN+rVV10", "program": "dft", "energy_above_hull_meV_per_atom": 401, "magnetic_order": "none"}, "notes_on_the_results": {"notes": ["Without the coupling, neither edge is a threefold level that lies clear of the other bands, so no split-off energy is given."]}, "run_times": {"this_property": ["r²SCAN single point, 2 runs (56 atoms): 5 s (18 k-points) and 16 s (72 k-points) on 16 vCPUs (AMD EPYC).", "r²SCAN single point with band energies, 2 runs (56 atoms, 18 k-points): 13 s (bands at 38 k-points) and 14 s (bands at 93 k-points) on 16 vCPUs (AMD EPYC).", "r²SCAN+SOC single point with band energies (56 atoms, 18 k-points, with a search for the band edges over many further k-points): 27 s on 16 vCPUs (Intel Xeon).", "Together these used 20 vCPU-minutes."]}}